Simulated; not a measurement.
{"formula": "Tl2Mn2TiS6", "space_group": "C2/m", "property": "Bader charges", "method": {"name": "r²SCAN, with Bader's analysis of the density", "program": "our DFT code", "known_error": "In our tests on over 100 crystals, our DFT code's and VASP's mean charges of an element differed by 0.01 e in the median, and by about 0.3 e at most, in perchlorates, where our DFT code's match a calculation with all the electrons."}, "notes": ["A Bader charge is not an oxidation state: in a salt it's usually smaller, and in an alloy it also counts how the atoms share the space.", "Our own script averages the atoms' charges, and gives any maximum of the density on a bond between two like atoms of a non-metal or metalloid to those atoms.", "Electrons between the atoms, as in an electride, count as an atom's unless the density has a maximum there.", "The values leave out spin–orbit coupling.", "The remaining notes are on the crystal's structure and ground state.", "Without a U, r²SCAN can turn an insulating sulfide or selenide with moments into a metal, as r²SCAN did GaV₄S₈ in our tests, though most such metals had no gap in HSE06 either.", "r²SCAN can give a metal moments that are too large, or that the real one lacks, and can choose the wrong order."], "values": {"mean_charges_e": {"Tl": 0.64, "Mn": 1.34, "Ti": 1.88, "S": -0.97}, "mean_basin_volumes_Å3": {"Tl": 29.2, "Mn": 10.0, "Ti": 8.9, "S": 25.6}}, "structure": {"cell": {"a": 6.145, "b": 10.658, "c": 7.75, "beta": 104.91}, "sites": [["Tl", "4g", 0, 0.1659, 0], ["Mn", "4h", 0, 0.3323, 0.5], ["Ti", "2c", 0, 0, 0.5], ["S", "4i", 0.2735, 0, 0.3198], ["S", "8j", 0.2263, 0.165, 0.6797]], "relaxed_in": "r²SCAN", "starting_structure": "a calculated one from the Alexandria database"}, "ground_state": {"method": "r²SCAN", "program": "our DFT code", "energy_above_hull_meV_per_atom": 35, "magnetic_order": "ferromagnetic"}, "run_times": {"this_property": ["Our DFT code, r²SCAN single point with Bader charges (11 atoms, 384 k-points, spin-polarised): 65 s on 16 vCPUs (Intel Xeon)."]}}